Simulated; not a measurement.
{"formula": "CuInTe2", "space_group": "I-42d", "property": "an insulator's quasiparticle gap, as photoemission measures it", "method": {"name": "G₀W₀, starting from the crystal as relaxed in r²SCAN+rVV10", "program": "dft", "settings": {"start": "r²SCAN"}, "as_run": ["G₀W₀ from r²SCAN, by the DFT code, on the structure that r²SCAN+rVV10 relaxed in the DFT code, with the screening's full dependence on frequency and without spin–orbit coupling or phonons."], "by_quantity": ["band gap, least direct gap: G₀W₀ from r²SCAN"], "in_general": "One step of many-body perturbation theory corrects a starting functional's band edges for screened exchange and correlation. Excitons, phonons and spin–orbit coupling, which usually lower absorption edges, are left out. Started from r²SCAN it averaged 0.1 eV above 24 simple solids' measured gaps, and started from HSE06 0.3, scattering by 0.2. Those tests extrapolated the basis, where this calculation takes the DFT code's correction for it, and their errors needn't hold where compact d or f levels form a band edge. The DFT code calculates the quasiparticle levels. Our own scripts extrapolate them in k-points, apply the DFT code's correction for the incomplete basis, interpolate the corrections onto the crystal's denser bands, and for heavy atoms may estimate spin–orbit coupling from its effect in r²SCAN."}, "notes": ["G₀W₀ from r²SCAN, by the DFT code, on the structure that r²SCAN+rVV10 relaxed in the DFT code, with the screening's full dependence on frequency and without spin–orbit coupling or phonons."], "caution": "Some of these results are doubtful; see the notes after them.", "values": {"band_gap_by_G₀W₀_from_r²SCAN_in_eV": 0.97, "least_direct_gap_by_G₀W₀_from_r²SCAN_in_eV": 0.97, "excess_of_the_least_direct_gap_over_the_band_gap_by_G₀W₀_from_r²SCAN_in_eV": 0}, "structure": {"cell": {"a": 6.199, "c": 12.415}, "sites": [["Cu", "4a", 0, 0, 0], ["In", "4b", 0, 0, 0.5], ["Te", "8d", 0.2156, 0.25, 0.125]], "relaxed_in": "r²SCAN+rVV10", "starting_structure": "a measured one from the Crystallography Open Database"}, "notes_on_the_results": {"notes": ["Band gap by G₀W₀: 0.97 eV, direct, at Γ.", "In r²SCAN without rVV10, G₀W₀'s two edge states lie 0.48 eV apart. With bare exact exchange in place of r²SCAN's exchange and correlation they would lie 7.2 eV apart, so screening takes back 6.2 eV. The quasiparticles' weights Z are 0.71 at the top and 0.75 at the bottom.", "Convergence: 75 k-points, with the screening and the empty bands cut off at 100 eV, give an unconverged 0.67 eV between the final edge states. Extrapolating the mesh, from 32 and 75 points, changes that by +0.05 eV. The DFT code's own correction for the incomplete basis, taken from two further runs on that finer mesh, one without it and one with it and with the program's own choice of bands and screening cutoff, changes those states' separation by +0.25 eV. The numerical error is about ±0.25 eV, mostly from the basis. That error's share from the basis isn't measured for this crystal, but is taken as 40% of the correction, and at least 0.25 eV.", "The compact d levels of Cu converge very slowly with the basis in GW, so where they form a band edge, the gap rests on the DFT code's correction for that basis, and may be off by a few tenths of an eV. Spin–orbit coupling narrows r²SCAN's gap by 0.18 eV, and with its effect on each edge G₀W₀ would give about 0.78 eV."], "on_the_method": {"caveats": ["The compact d levels of Cu converge very slowly with the basis in GW, so where they form a band edge, the gap rests on the DFT code's correction for that basis, and may be off by a few tenths of an eV.", "The numerical error is about ±0.25 eV, mostly from the basis. That error's share from the basis isn't measured for this crystal, but is taken as 40% of the correction, and at least 0.25 eV."], "uncertainty_of_the_calculation": {"band gap": "0.25 eV"}}}, "run_times": {"this_calculation": ["G₀W₀@r²SCAN quasiparticle energies with their ground state (8 atoms, 32 k-points, 606 bands, 100 eV screening cutoff): 7.8 min on 4 vCPUs (Intel Xeon).", "G₀W₀@r²SCAN quasiparticle energies with their ground state (8 atoms, 75 k-points, 606 bands, 100 eV screening cutoff): 9.3 min on 16 vCPUs (AMD EPYC).", "G₀W₀@r²SCAN quasiparticle energies without the basis correction, with their ground state (8 atoms, 75 k-points, 606 bands, 100 eV screening cutoff): 2.0 min on 16 vCPUs (Intel Xeon).", "G₀W₀@r²SCAN quasiparticle energies with the basis correction, with their ground state (8 atoms, 75 k-points, 374 bands, 100 eV screening cutoff): 1.8 min on 16 vCPUs (Intel Xeon).", "r²SCAN+rVV10 single point with band energies (8 atoms, 5×5×5 k-mesh, bands at 15 k-points): 24 s on 4 vCPUs (Intel Xeon).", "r²SCAN single point, 2 runs (8 atoms): 7 s (36 k-points) and 16 s (144 k-points) on 4 vCPUs (Intel Xeon).", "r²SCAN single point with band energies, 3 runs (8 atoms): from 11 s (75 k-points, bands at 7 k-points) to 38 s (5×5×5 k-mesh, bands at 61 k-points) on 4 vCPUs (Intel Xeon), summing to 63 s.", "r²SCAN+SOC single point with band energies (8 atoms, 75 k-points, with a search for the band edges over many further k-points): 2.5 min on 16 vCPUs (Intel Xeon).", "r²SCAN+SOC single point with band energies (8 atoms, 75 k-points, bands at 7 k-points): 65 s on 4 vCPUs (Intel Xeon).", "Together these used 4.9 vCPU-hours."]}}